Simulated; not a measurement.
{"material": "amorphous Si₆₀Al₄₀ oxynitride with 5% N", "nominal_atomic_percent": {"Al": 14.51, "N": 3.19, "O": 60.53, "Si": 21.77}, "how_its_cells_were_made": "The learned potential PET-MAD-S 1.6 cooled 6 melts of about 102 atoms (starting temperature 3300 to 4300 K) at 74 to 95 K/ps, with its pressure corrected to DFT's, to 45% of their starting temperature, and then to 300 K in a few ps. VASP, in r²SCAN+rVV10 without spin, then relaxed each glass's atoms and volume at 0 K. Springs kept the hot anions from pairing. So fast a quench leaves more disorder than a real glass has, and the composition may really crystallise or unmix.", "cell": "Number 4 of 6. One cell's values scatter about the glass's.", "atoms_in_the_cell": {"Al": 15, "N": 3, "O": 62, "Si": 22}, "structure": {"method": "A learned potential's quench, last relaxed in r²SCAN+rVV10 by our DFT code.", "cubic_cell_side_angstrom": 10.996, "positions_angstrom": {"Al": [[4.37, 7.61, 8.02], [7.95, 8.54, 3.98], [5.51, 6.22, 5.34], [7.62, 10.06, 0.52], [0.35, 0.14, 7.92], [8.78, 4.68, 6.3], [1.57, 1.86, 0.46], [3.28, 10.47, 7.84], [9.17, 5.61, 3.32], [4.46, 6.53, 1.95], [1.32, 7.49, 1.05], [4.59, 3.64, 2.84], [3.62, 9.2, 1.69], [2.05, 10.32, 10.65], [9.88, 0.65, 10.76]], "N": [[4.5, 4.66, 5.55], [6.5, 8.89, 10.62], [1.69, 10.1, 8.76]], "O": [[9.1, 4.57, 1.91], [6.92, 5.11, 6.28], [2.63, 7.51, 8.35], [1.4, 8.54, 10.63], [6.63, 2.75, 5.37], [10.75, 6.46, 6.25], [7.48, 2.06, 8.45], [3.71, 1.08, 8.3], [0.47, 2.6, 4.61], [5.13, 2.71, 10.01], [6.92, 0.29, 1.51], [0.66, 0.46, 10.96], [9.27, 4.35, 10.32], [1.12, 4.1, 2.45], [4.89, 7.36, 6.42], [2.15, 10.19, 1.7], [9.52, 9.97, 0.4], [5.25, 8.89, 2.17], [3.61, 4.88, 1.91], [8.07, 0.3, 10.19], [2.99, 3.27, 3.99], [8.62, 4.28, 4.52], [1.51, 1.58, 2.37], [4.97, 6.86, 3.7], [5.18, 2.24, 2.03], [8.4, 9.06, 2.32], [8.09, 6.81, 3.95], [4.59, 9.38, 8.49], [1.89, 3.75, 6.43], [1.35, 5.87, 0.55], [9.08, 5.69, 7.98], [6.36, 8.96, 4.58], [3.02, 1.02, 10.81], [2.98, 9.85, 6.29], [6.98, 4.49, 9.11], [5.36, 3.21, 7.61], [3.77, 9.51, 10.93], [7.87, 6.65, 10.2], [3.59, 9.14, 3.9], [10.95, 8.15, 1.88], [5.43, 0.26, 10.06], [9.98, 0.85, 8.9], [6.12, 4.34, 3.38], [5.32, 6.9, 9.27], [1.65, 10.73, 4.26], [8.91, 9.53, 5.01], [0.82, 1.52, 7.03], [8.11, 10.67, 7.42], [2.09, 5.76, 4.88], [10.62, 9.96, 6.92], [0.01, 7.62, 8.66], [5.73, 6.46, 0.82], [10.79, 6.14, 3.73], [7.46, 2.85, 0.62], [10.12, 3.6, 6.64], [1.29, 8.18, 4.89], [2.13, 3.43, 0.18], [2.98, 7.55, 1.75], [10.62, 10.64, 2.61], [8.82, 8.12, 7.22], [10.0, 2.23, 0.63], [7.68, 2.19, 3.06]], "Si": [[2.05, 4.64, 1.21], [9.1, 9.62, 6.58], [9.99, 7.08, 7.55], [5.11, 8.54, 3.74], [1.18, 10.95, 2.76], [8.98, 3.51, 0.72], [6.75, 1.84, 1.74], [1.46, 2.89, 3.41], [8.31, 5.3, 9.47], [1.44, 8.36, 8.97], [5.79, 3.84, 6.24], [8.32, 0.69, 8.65], [0.5, 2.86, 6.27], [7.3, 3.4, 4.02], [2.88, 4.43, 5.37], [4.27, 1.36, 9.78], [5.15, 9.68, 10.03], [6.28, 3.06, 8.92], [9.92, 9.35, 1.86], [6.32, 7.19, 10.5], [2.34, 9.42, 4.94], [0.72, 6.65, 4.9]]}}, "density": {"method": "The volume that VASP's r²SCAN+rVV10 gave after the learned potential's quench.", "known_error": "It was 4% from the measured density (root mean square) in 45 oxide glasses and dense films.", "g_per_cm3": 2.57}, "thermal_conductivity": {"method": "Calculated by the harmonic theory of Allen and Feldman, in r²SCAN+rVV10 without spin, by our plane-wave PAW DFT code. That relaxed the cell's atoms again at its volume, to 0.003 eV/Å, and found its force constants by perturbation theory, at 500 eV and Γ. They were interpolated to 4×4×4 wavevectors, with the long-ranged forces of the Born charges. A mode's diffusivity sums its couplings to the others by the heat flux, and we gave that sum's delta function a Gaussian's standard deviation of 1.5 meV, which is four spacings of the lower half of the modes. The modes have Bose–Einstein statistics, and the structure is frozen at every temperature. Anharmonicity, the long free paths of sound waves, any electrons' heat and a film's interfaces are left out.", "known_error": "It usually reads low, and it failed its check on films. For about 55 bulk oxide glasses at room temperature, it gave a median 0.8 of the measured value, and 0.65 to 1.1 for eight in ten. About a quarter of those were measured as diffusivities, which we multiplied by our own heat capacities. For 19 oxide and nitride films the median was 0.8 too, but that range was 0.5 to 1.6, and it predicted the changes between one laboratory's films no better than assuming none. In–Zn and In–Ga–Zn oxides read 0.45 to 0.75, and no oxide of Hf or Zr could be checked. Other temperatures are nearly unchecked, and the cold values can be much lower still, as Si₃N₄'s was at 100 K.", "cautions": ["Some of these results are doubtful; see the notes after them."], "at_300_k_w_per_m_k": 0.988, "along_x_y_and_z_at_300_k_w_per_m_k": [1.02, 1.03, 0.922], "by_temperature_w_per_m_k": {"100 K": 0.452, "150 K": 0.654, "200 K": 0.801, "250 K": 0.908, "300 K": 0.988, "400 K": 1.1, "500 K": 1.16, "600 K": 1.21}, "notes_on_the_results": {"cautions": ["In this cell, some interpolated modes away from Γ are imaginary, and are left out."]}}, "dielectric_response": {"method": "Perturbation theory in r²SCAN+rVV10 by our DFT code, on a shifted 2×2×2 mesh, with the ions' part from the harmonic modes at Γ. One soft mode can dominate that part in a cell.", "known_error": "These weren't themselves checked against measurements. In 356 oxide cells both constants were a median 2% above those of a method in VASP, whose static constant erred by about 25% against measured oxides. That one was 1.6 to 1.8 times too high for five of nine films with much La or Zr, and only 0.4 to 0.6 of the four highest measured constants, those of Nb₂O₅, SrTa₂O₆, LaLuO₃ and a bismuth borate.", "electronic_dielectric_constant": 2.45, "static_dielectric_constant": 6.69, "mean_born_charges_e": {"Al": 2.73, "N": -2.0, "O": -1.68, "Si": 3.15}}, "run_times": ["r²SCAN+rVV10 relaxation, perturbation theory with a field and Allen–Feldman sums in our DFT code (102 atoms): 440 s on 16 vCPUs (AMD EPYC)."]}